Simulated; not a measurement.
{"formula": "Sr3Sc2O6", "space_group": "I4/mmm", "property": "band gap under pressure", "method": {"name": "r²SCAN, from cells of slightly less and more volume with the shape and atoms relaxed, at 0 K", "program": "dft", "known_error": "In our tests of r²SCAN on nine mostly stiff crystals without moments, the gap's dE/d ln V was on average 1.0 eV from the measured one and its dE/dP 7 meV per GPa, though a soft crystal's error per GPa can be many times that."}, "notes": ["The remaining notes are on the crystal's structure and ground state.", "The gap in r²SCAN is typically 20 to 30% too narrow, by our tests."], "structure": {"cell": {"a": 4.056, "c": 20.066}, "sites": [["Sr", "2a", 0, 0, 0], ["Sr", "4e", 0, 0, 0.1811], ["Sc", "4e", 0, 0, 0.3986], ["O", "4e", 0, 0, 0.3013], ["O", "8g", 0, 0.5, 0.0826]], "relaxed_in": "r²SCAN", "starting_structure": "a calculated one, made by putting other elements into a structure from the Materials Project or the Crystallography Open Database and relaxing it with the learned potential PET-OMat"}, "values": {"gap_slope_with_pressure_meV_per_GPa": 14.4, "gap_slope_with_log_volume_eV": -1.62, "least_direct_gap_slope_with_log_volume_eV": -1.62, "hydrostatic_bulk_modulus_GPa": 113}, "ground_state": {"method": "r²SCAN", "program": "dft", "energy_above_hull_meV_per_atom": 35, "band_gap_eV": 3.03, "magnetic_order": "none"}, "notes_on_the_results": {"notes": ["With 2% less and more volume (steps of 0.02 in ln V), and the shape and atoms relaxed, the pressure changes by +2.35 and −2.15 GPa, which is a bulk modulus of 113 GPa. Each 1% of volume changes a by 0.31% and c by 0.39%.", "The r²SCAN gap changes by +33 meV when squeezed and by −32 meV when stretched, so dE/d ln V is −1.62 eV and dE/dP is 14.4 meV per GPa.", "The gap stays direct, so the least direct gap has nearly the same slope."]}, "run_times": {"this_property": ["r²SCAN relaxation in a fixed cell, 5 runs (11 atoms, 243 k-points): from 5 s (2 steps) to 7 s (3 steps) on 16 vCPUs, summing to 31 s.", "r²SCAN single point with band energies, 3 runs (11 atoms, 64 k-points, bands at 28 k-points): 8 to 9 s each on 4 vCPUs, summing to 26 s.", "Together these used 10 vCPU-minutes."]}}